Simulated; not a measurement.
{"formula": "Li2CuO2", "space_group": "C2/m", "property": "electronic permittivity and Born charges", "method": {"name": "HSE06 perturbation theory, with the ions held, on the structure from r²SCAN, in its magnetic order and averaged over that order's domains", "program": "dft", "known_error": "In our tests of HSE06 on 15 magnetic insulators, beside four in which it gave no value or didn't finish, the electronic permittivity was typically 6% from the measured one, and no crystal's mean error was much over 10%, except in two compounds of Eu, whose values were 20 and 51% too high."}, "notes": ["The indices and the reflectance, at normal incidence, hold well below the gap and above the vibrations, and the polarisability is by Clausius and Mossotti's relation. A single permittivity is a mean over directions, and the single index and the reflectance follow from the mean electronic permittivity. The principal indices are listed lowest first, and the birefringence is their spread.", "Tensors have x along a and y in the plane of a and b, and a Born tensor is that of the atom at its site's listed position, with a row for each direction of the field.", "The structure's stability wasn't tested in HSE06.", "The remaining notes are on the crystal's structure and ground state.", "A real form can lie above another if it is made at high pressure or temperature. DFT can also misrank two forms, as r²SCAN puts rutile above anatase, and hcp Co above bcc.", "r²SCAN binds monovalent Cu in oxides too weakly against divalent Cu and the metal, by about 0.1 eV for each Cu atom in our test against measurement. So it makes Cu₂O unstable against CuO and Cu, though the real one is stable.", "r²SCAN can choose the wrong magnetic order, or give one to a crystal that really has none."], "caution": "Some of these results are doubtful; see the notes after them.", "values": {"electronic_permittivity": 3.62, "refractive_index": 1.9, "principal_refractive_indices": [1.752, 1.884, 2.057], "birefringence": 0.305, "reflectance_below_the_gap": 0.097, "electronic_polarisability_Å3_per_formula_unit": 5.08, "electronic_permittivity_tensor": [[3.12, 0, 0.15], [0, 4.23, 0], [0.15, 0, 3.5]], "born_charges_e": [{"site": "Li", "mean": 1.06, "tensor": [[1.05, 0, 0.03], [0, 0.93, 0], [0.05, 0, 1.2]]}, {"site": "Cu", "mean": 1.6, "tensor": [[0.95, 0, 0.23], [0, 2.42, 0], [0.22, 0, 1.44]]}, {"site": "O", "mean": -1.86, "tensor": [[-1.52, 0, -0.14], [0, -2.14, 0], [-0.16, 0, -1.92]]}]}, "structure": {"cell": {"a": 6.322, "b": 2.822, "c": 5.256, "beta": 103.1}, "sites": [["Li", "4i", 0.3272, 0, 0.3573], ["Cu", "2a", 0, 0, 0], ["O", "4i", 0.3936, 0, 0.7441]], "relaxed_in": "r²SCAN", "starting_structure": "a calculated one from the Materials Project"}, "ground_state": {"method": "r²SCAN", "program": "dft", "energy_above_hull_meV_per_atom": 31, "magnetic_order": "antiferromagnetic"}, "notes_on_the_results": {"notes": ["Where the gap without exact exchange is narrow or closed, as it is here, HSE06's electronic permittivity can be far off.", "The remaining notes are on the crystal's structure and ground state.", "The crystal lies 31 meV per atom above another structure of this formula, a measured one (COD 1006072) in space group Immm.", "A non-collinear magnetic order, of which none was calculated, is likely to be lower.", "Without a U, the gap in r²SCAN of a compound with moments on an open d shell can be several times too narrow."]}, "run_times": {"this_property": ["HSE06 single point (20 atoms, 30 k-points, spin-polarised): 88 s on 16 vCPUs (Intel Xeon).", "HSE06 DFPT permittivity and Born charges with their ground state (20 atoms, 30 k-points, further k-points of its own for the field's response, spin-polarised): 5.4 min on 32 vCPUs (Intel Xeon).", "Together these used 3.3 vCPU-hours."]}}